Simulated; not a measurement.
{"material": "bilayer AgGaP₂Se₆", "family": "van der Waals bilayers", "design": {"layer": "AgGaP2Se6"}, "joint": "bilayer AgGaP₂Se₆", "method": "Two layers in vacuum, at 0 K, with their atoms and lattice relaxed in r²SCAN+rVV10 (PAW, 500 eV, and 700 eV for the lattice). They are also pressed up to 1.2 Å closer and relaxed again, and the lower minimum is kept. Stiffnesses are those between the layers' centres of mass, with each plane of atoms free to move as a whole, and that for shear is the mean of two directions. The parted layers keep the joint's lattice. Where a crystal has two unlike gaps that alternate, only one is calculated. Band gaps are found on a k-mesh, where any spin–orbit shift is r²SCAN's, and any shift to HSE06 is interpolated from a mesh that may be coarser. Energies and forces have no spin–orbit coupling or dipole correction. No other stacking, magnetic order or charge-density wave is sought.", "check_against_measurements": {"summary": "Against the shear modes of few-layer graphene, hBN and 18 stacks of chalcogenides, measured by Raman scattering or pump and probe, the mean shear stiffness was 38% off in a change between two of them, and it met the check's bar only without Bi₂Te₃ (Zhao et al., 2014), which had been set aside beforehand. It was too low in every case, and by 26 to 62% in the tellurides, among them MnBi₂Te₄ (Bartram et al., 2022), the only magnet or ternary, and one crystal's softer direction was threefold off (Froehlicher et al., 2017). Against breathing modes the normal stiffness was too low in 17 of 20 crystals, and most of its error is from Bi₂Te₃ and MnBi₂Te₄, whose measurements others contradict. The gap was 0.15 Å wider on average than 26 bulk crystals' (Crystallography Open Database), or 0.08 Å without the four whose outermost atoms are pnictogens. The work of separation missed its bar, and at 0.19 J/m² off in a change did no better than predicting none.", "properties": {"shear stiffness": {"bar": "met", "least_change_taken_as_resolved": "40%"}, "normal stiffness": {"bar": "missed, with an error in a change of 76% on all 20 crystals, against a bar of 28%, and 104% for predicting no change", "least_change_taken_as_resolved": "80%"}, "gap between the layers": {"bar": "missed, with an error in a change of 0.33 Å, against a bar of 0.15, and 0.64 for predicting no change", "least_change_taken_as_resolved": "0.35 Å"}}, "failed": {"work of separation": "an error in a change of 0.19 J/m², against a bar of 0.10 and 0.19 for predicting no change"}}, "start": "The layers began as they lie in a library's structure of the crystal, which a learned potential had relaxed. Their gap began at 3.72 Å. Once relaxed, they were pressed 1.2 Å closer and relaxed again, which led to the same energy, within 0.002 J/m².", "spins": "The calculation has no spin polarisation.", "k_mesh": [10, 10], "values": {"normal_stiffness_GPa_per_nm": 45.3, "breathing_mode_per_cm": 27.4, "breathing_mode_share_of_rigid_motion": 0.99, "shear_stiffness_GPa_per_nm": 13.4, "shear_modes_per_cm": [15.0, 15.0], "gap_between_outermost_nuclei_angstrom": 3.292, "nearest_atoms": "Se–Se", "nearest_distance_angstrom": 3.84, "work_of_separation_J_per_m2": 0.262, "rigid_pull_angstrom_and_J_per_m2": [[-0.359, 0.0436], [-0.179, 0.0092], [0.001, 0.0], [0.181, 0.0067], [0.361, 0.0227], [0.541, 0.0432], [0.721, 0.0653], [0.901, 0.087], [1.081, 0.1074]], "one_layer_as_it_lies_in_the_joint": {"method": "HSE06 plus r²SCAN's spin–orbit shift", "band_gap_eV": 1.82}, "bilayer": {"method": "HSE06 plus r²SCAN's spin–orbit shift", "band_gap_eV": 1.63}}, "structure_before_relaxing": {"lattice_angstrom": [[6.4905, 0.0, 0.0], [-3.2452, 5.6209, 0.0], [0.0, 0.0, 25.92]], "symbols": ["Ga", "Se", "Ag", "Se", "Se", "Se", "Se", "Se", "P", "P", "Ga", "Ag", "Se", "Se", "Se", "Se", "Se", "Se", "P", "P"], "positions_angstrom": [[0.0, 0.0, 9.381], [-1.229, 5.498, 11.101], [3.245, 1.874, 9.381], [1.229, 5.498, 7.661], [2.131, 3.936, 11.101], [0.902, 1.808, 7.661], [-0.902, 1.808, 11.101], [-2.131, 3.936, 7.661], [0.0, 3.747, 10.499], [0.0, 3.747, 8.263], [0.0, 0.0, 16.539], [0.0, 3.747, 16.539], [5.376, 1.685, 18.259], [2.016, 0.123, 18.259], [4.147, 3.813, 14.819], [2.343, 3.813, 18.259], [4.474, 0.123, 14.819], [1.115, 1.685, 14.819], [3.245, 1.874, 17.657], [3.245, 1.874, 15.421]], "layer": [0, 0, 0, 0, 0, 0, 0, 0, 0, 0, 1, 1, 1, 1, 1, 1, 1, 1, 1, 1]}, "structure": {"lattice_angstrom": [[6.3707, 0.0, 0.0], [-3.1853, 5.5172, 0.0], [0.0, 0.0, 25.92]], "symbols": ["Ga", "Se", "Ag", "Se", "Se", "Se", "Se", "Se", "P", "P", "Ga", "Ag", "Se", "Se", "Se", "Se", "Se", "Se", "P", "P"], "positions_angstrom": [[0.0, 0.0, 9.6], [-1.202, 5.422, 11.314], [3.185, 1.839, 9.599], [1.208, 5.418, 7.889], [2.112, 3.847, 11.314], [0.903, 1.762, 7.889], [-0.91, 1.765, 11.314], [-2.111, 3.854, 7.889], [0.0, 3.678, 10.717], [0.0, 3.678, 8.48], [0.0, 0.0, 16.319], [0.0, 3.678, 16.32], [5.297, 1.663, 18.03], [1.977, 0.099, 18.03], [4.095, 3.752, 14.605], [2.282, 3.755, 18.03], [4.387, 0.095, 14.605], [1.074, 1.67, 14.605], [3.185, 1.839, 17.439], [3.185, 1.839, 15.202]], "layer": [0, 0, 0, 0, 0, 0, 0, 0, 0, 0, 1, 1, 1, 1, 1, 1, 1, 1, 1, 1]}, "run_times": ["r²SCAN+rVV10 relaxation of the lattice in the DFT code, 2 runs (20 atoms): 127 to 299 s each on 16 vCPUs (AMD EPYC).", "r²SCAN+rVV10 relaxation, 3 runs (10 to 20 atoms): 12 to 54 s each on 16 vCPUs (AMD EPYC, Intel Xeon).", "r²SCAN+rVV10 single points, 9 runs (20 atoms): 181 to 1,372 s each on 16 vCPUs (AMD EPYC, Intel Xeon).", "r²SCAN+rVV10 band edges, 4 runs (10 to 20 atoms): 7 to 22 s each on 16 vCPUs (AMD EPYC, Intel Xeon).", "r²SCAN spin–orbit band edges (10 atoms): 50 s on 16 vCPUs (AMD EPYC).", "HSE06 band edges, 2 runs (10 to 20 atoms): 51 to 85 s each on 16 vCPUs (AMD EPYC, Intel Xeon).", "r²SCAN spin–orbit band edges (20 atoms): 124 s on 60 vCPUs (AMD EPYC)."]}